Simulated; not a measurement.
{"material": "GaSb/Cd₀.₆₂₅Mg₀.₃₇₅S₀.₂₅Se₀.₁₈₇₅Te₀.₅₆₂₅ on GaSb(110)", "family": "junctions between semiconductors of different families", "design": {"substrate": "GaSb", "face": "110", "first": "GaSb", "second": "Cd0.625Mg0.375S0.25Se0.1875Te0.5625"}, "junction": "GaSb/Cd₀.₆₂₅Mg₀.₃₇₅S₀.₂₅Se₀.₁₈₇₅Te₀.₅₆₂₅ on GaSb(110)", "substrate": "GaSb", "face": "110", "method": "VASP. Each layer is strained to the substrate's lattice and relaxed in r²SCAN+rVV10. Its band edges are HSE06's, plus the shift that spin–orbit coupling gives the valence edge in r²SCAN. A superlattice of the two, relaxed in r²SCAN, lines them up. An alloy's conduction edge is the centre of its lowest unfolded valley. Its valence edge comes from the centre of its cell's three top levels, split again by the standard three-band formula, with its parents' calculated splitting under this strain and the cell's own strength of spin–orbit coupling.", "check_against_measurements": {"summary": "Against 14 measured junctions between families, the barrier for holes missed by 0.38 eV on average and by up to 0.75. Ten have germanium or its tin alloy as one side, six of them from one laboratory, and all ten steps came out too large in size. Only two join a III–V to a II–VI, and both came out about 0.2 eV too small. The other two, with silicon and copper chloride, came out 0.6 eV too small, and silicon-rich layers were left out of these rules after that was seen. Ten were measured on (001), where the offset depends on the interface's make-up, and all were calculated on (110). Barriers for electrons missed by 0.34 on average, their changes were no better than predicting none, and the gaps weren't scored.", "properties": {"barrier for holes": {"bar": "missed, with values 0.38 eV off on average against a bar of 0.34, though its error in a change is 0.17 where predicting no change has 0.49", "least_change_taken_as_resolved": "0.65 eV"}}, "failed": {"barrier for electrons": "an error in a change of 0.34 eV, against a bar of 0.17 and 0.33 for predicting no change"}}, "limits": "The atoms are at rest and the interfaces abrupt. Each layer is taken as coherent and uniform, whether or not it could be grown so. This method's gaps are mostly too small, by up to about 0.3 eV in cubic III–V compounds, 0.5 in cubic II–VI ones and 0.9 in ZnO, so it can close a narrow gap that is really open. Real interfaces between families mix and dope each other, which is left out. Against the centre of the top levels in cells of 256 atoms, in r²SCAN without spin–orbit coupling, an alloy's valence edge was mostly within 0.04 eV, but up to 0.12 too low in alloys of very unlike anions, whose highest, partly localised level lay up to 0.18 above it. The small cell also mixes the valleys, so the conduction edge can lie 0.3 eV above the cell's lowest level, and is then uncertain by about 0.1.", "definition": "A barrier is the step in energy that a carrier meets in passing from the first layer into the second, as the mean of the superlattice's two interfaces. For electrons it is the second layer's conduction edge less the first's, and for holes the first layer's valence edge less the second's.", "barriers_eV": {"HSE06": {"electrons": -0.059, "holes": 1.18}, "HSE06 with spin–orbit coupling": {"electrons": -0.059, "holes": 1.242}}, "alignment_as_calculated": "of type II, with electrons in the second layer and holes in the first, whose edges lie 0.53 eV apart (within the method's error of touching), though its smaller barrier is near enough to zero for the method's error to change the type", "first_layer": {"material": "GaSb", "cell": "four atoms", "unstrained_a_by_Vegards_law_A": 6.109, "mean_strain_in_plane_percent": 0.0, "strain_along_growth_axis_percent": 0.0, "mean_tensile_stress_in_plane_GPa": -0.1, "mean_bond_lengths_A": {"Ga–Sb": 2.645}, "band_gap_eV": {"HSE06": 0.815, "HSE06 with spin–orbit coupling": 0.593}, "HSE06_valleys_above_conduction_edge_eV": {"Γ": [-0.0], "L": [0.19, 0.19, 0.19, 0.19], "Δ": [0.55, 0.55, 0.55], "X": [0.6, 0.6, 0.6]}, "r2SCAN_splitting_of_top_two_valence_bands_eV": 0.0, "structure_before_relaxing": {"cell_A": [[4.32, 0.0, 0.0], [0.0, 6.109, 0.0], [0.0, 0.0, 4.32]], "symbols": ["Ga", "Sb", "Ga", "Sb"], "positions_A": [[0.0, 0.0, 1.08], [0.0, 1.527, 3.24], [2.16, 3.054, 3.24], [2.16, 4.582, 1.08]]}, "structure_after_relaxing": {"cell_A": [[4.32, 0.0, 0.0], [0.0, 6.109, 0.0], [0.0, 0.0, 4.32]], "symbols": ["Ga", "Sb", "Ga", "Sb"], "positions_A": [[0.0, 0.0, 1.08], [0.0, 1.527, 3.24], [2.16, 3.054, 3.24], [2.16, 4.582, 1.08]]}}, "second_layer": {"material": "Cd0.625Mg0.375S0.25Se0.1875Te0.5625", "cell": "one special quasirandom structure of 32 atoms", "unstrained_a_by_Vegards_law_A": 6.235, "mean_strain_in_plane_percent": -2.02, "strain_along_growth_axis_percent": 1.79, "mean_tensile_stress_in_plane_GPa": -1.3, "mean_bond_lengths_A": {"Cd–S": 2.57, "Cd–Se": 2.648, "Cd–Te": 2.797, "Mg–S": 2.459, "Mg–Se": 2.566, "Mg–Te": 2.758}, "band_gap_eV": {"HSE06": 1.935, "HSE06 with spin–orbit coupling": 1.776}, "HSE06_valleys_above_conduction_edge_eV": {"Γ": [0.0], "L": [1.48, 1.46, 1.17, 1.14], "X": [1.45, 1.45, 1.15], "Δ": [1.57, 1.57, 1.31]}, "splitting_of_top_two_valence_bands_from_its_parents_under_this_strain_eV": 0.122, "small_cells_own_highest_level_above_the_valence_edge_eV": 0.093, "structure_before_relaxing": {"cell_A": [[8.639, 0.0, 0.0], [0.0, 12.218, 0.0], [0.0, 0.0, 8.926]], "symbols": ["Cd", "Te", "Mg", "Te", "Cd", "Te", "Mg", "Te", "Mg", "Se", "Mg", "S", "Cd", "Te", "Cd", "Te", "Cd", "S", "Mg", "Se", "Cd", "Te", "Cd", "Te", "Mg", "S", "Cd", "Se", "Cd", "S", "Cd", "Te"], "positions_A": [[0.0, 0.0, 1.116], [0.0, 1.527, 3.347], [2.16, 3.054, 3.347], [2.16, 4.582, 1.116], [0.0, 0.0, 5.579], [0.0, 1.527, 7.811], [2.16, 3.054, 7.811], [2.16, 4.582, 5.579], [0.0, 6.109, 1.116], [0.0, 7.636, 3.347], [2.16, 9.164, 3.347], [2.16, 10.691, 1.116], [0.0, 6.109, 5.579], [0.0, 7.636, 7.811], [2.16, 9.164, 7.811], [2.16, 10.691, 5.579], [4.32, 0.0, 1.116], [4.32, 1.527, 3.347], [6.48, 3.054, 3.347], [6.48, 4.582, 1.116], [4.32, 0.0, 5.579], [4.32, 1.527, 7.811], [6.48, 3.054, 7.811], [6.48, 4.582, 5.579], [4.32, 6.109, 1.116], [4.32, 7.636, 3.347], [6.48, 9.164, 3.347], [6.48, 10.691, 1.116], [4.32, 6.109, 5.579], [4.32, 7.636, 7.811], [6.48, 9.164, 7.811], [6.48, 10.691, 5.579]]}, "structure_after_relaxing": {"cell_A": [[8.639, 0.0, 0.0], [0.0, 12.218, 0.0], [0.0, 0.0, 8.975]], "symbols": ["Cd", "Te", "Mg", "Te", "Cd", "Te", "Mg", "Te", "Mg", "Se", "Mg", "S", "Cd", "Te", "Cd", "Te", "Cd", "S", "Mg", "Se", "Cd", "Te", "Cd", "Te", "Mg", "S", "Cd", "Se", "Cd", "S", "Cd", "Te"], "positions_A": [[0.084, -0.28, 1.166], [-0.022, 1.536, 3.3], [2.356, 2.935, 3.332], [2.238, 4.671, 1.208], [0.026, -0.018, 5.61], [0.033, 1.485, 7.95], [2.181, 3.188, 7.903], [2.227, 4.586, 5.548], [-0.115, 6.068, 1.281], [0.043, 7.688, 3.237], [2.25, 9.024, 3.149], [2.236, 10.548, 1.224], [0.01, 6.266, 5.465], [-0.003, 7.595, 7.943], [2.31, 9.188, 8.025], [2.23, 10.499, 5.528], [4.245, -0.079, 1.271], [4.336, 1.529, 3.28], [6.273, 3.029, 3.209], [6.389, 4.685, 1.233], [4.298, 0.162, 5.435], [4.304, 1.479, 7.91], [6.48, 3.238, 7.974], [6.41, 4.613, 5.518], [4.425, 6.35, 1.126], [4.268, 7.627, 3.251], [6.397, 9.031, 3.267], [6.416, 10.622, 1.167], [4.305, 6.466, 5.606], [4.311, 7.59, 7.957], [6.316, 9.15, 7.958], [6.414, 10.581, 5.573]]}}, "superlattice_before_relaxing": {"cell_A": [[8.639, 0.0, 0.0], [0.0, 12.218, 0.0], [0.0, 0.0, 35.229]], "symbols": ["Ga", "Sb", "Ga", "Sb", "Ga", "Sb", "Ga", "Sb", "Ga", "Sb", "Ga", "Sb", "Ga", "Sb", "Ga", "Sb", "Ga", "Sb", "Ga", "Sb", "Ga", "Sb", "Ga", "Sb", "Ga", "Sb", "Ga", "Sb", "Ga", "Sb", "Ga", "Sb", "Ga", "Sb", "Ga", "Sb", "Ga", "Sb", "Ga", "Sb", "Ga", "Sb", "Ga", "Sb", "Ga", "Sb", "Ga", "Sb", "Ga", "Sb", "Ga", "Sb", "Ga", "Sb", "Ga", "Sb", "Ga", "Sb", "Ga", "Sb", "Ga", "Sb", "Ga", "Sb", "Cd", "Te", "Mg", "Te", "Cd", "Te", "Mg", "Te", "Mg", "Se", "Mg", "S", "Cd", "Te", "Cd", "Te", "Cd", "S", "Mg", "Se", "Cd", "Te", "Cd", "Te", "Mg", "S", "Cd", "Se", "Cd", "S", "Cd", "Te", "Cd", "Te", "Mg", "Te", "Cd", "Te", "Mg", "Te", "Mg", "Se", "Mg", "S", "Cd", "Te", "Cd", "Te", "Cd", "S", "Mg", "Se", "Cd", "Te", "Cd", "Te", "Mg", "S", "Cd", "Se", "Cd", "S", "Cd", "Te"], "positions_A": [[0.0, -0.0, 1.08], [0.0, 1.527, 3.24], [2.16, 3.054, 3.24], [2.16, 4.582, 1.08], [0.0, -0.0, 5.4], [0.0, 1.527, 7.56], [2.16, 3.054, 7.56], [2.16, 4.582, 5.4], [0.0, -0.0, 9.719], [0.0, 1.527, 11.879], [2.16, 3.054, 11.879], [2.16, 4.582, 9.719], [0.0, -0.0, 14.039], [0.0, 1.527, 16.199], [2.16, 3.054, 16.199], [2.16, 4.582, 14.039], [0.0, 6.109, 1.08], [0.0, 7.636, 3.24], [2.16, 9.164, 3.24], [2.16, 10.691, 1.08], [0.0, 6.109, 5.4], [0.0, 7.636, 7.56], [2.16, 9.164, 7.56], [2.16, 10.691, 5.4], [0.0, 6.109, 9.719], [0.0, 7.636, 11.879], [2.16, 9.164, 11.879], [2.16, 10.691, 9.719], [0.0, 6.109, 14.039], [0.0, 7.636, 16.199], [2.16, 9.164, 16.199], [2.16, 10.691, 14.039], [4.32, -0.0, 1.08], [4.32, 1.527, 3.24], [6.48, 3.054, 3.24], [6.48, 4.582, 1.08], [4.32, -0.0, 5.4], [4.32, 1.527, 7.56], [6.48, 3.054, 7.56], [6.48, 4.582, 5.4], [4.32, -0.0, 9.719], [4.32, 1.527, 11.879], [6.48, 3.054, 11.879], [6.48, 4.582, 9.719], [4.32, -0.0, 14.039], [4.32, 1.527, 16.199], [6.48, 3.054, 16.199], [6.48, 4.582, 14.039], [4.32, 6.109, 1.08], [4.32, 7.636, 3.24], [6.48, 9.164, 3.24], [6.48, 10.691, 1.08], [4.32, 6.109, 5.4], [4.32, 7.636, 7.56], [6.48, 9.164, 7.56], [6.48, 10.691, 5.4], [4.32, 6.109, 9.719], [4.32, 7.636, 11.879], [6.48, 9.164, 11.879], [6.48, 10.691, 9.719], [4.32, 6.109, 14.039], [4.32, 7.636, 16.199], [6.48, 9.164, 16.199], [6.48, 10.691, 14.039], [0.084, 11.938, 18.445], [8.618, 1.536, 20.579], [2.356, 2.935, 20.611], [2.238, 4.671, 18.486], [0.026, 12.2, 22.889], [0.033, 1.485, 25.229], [2.181, 3.188, 25.182], [2.227, 4.586, 22.827], [8.524, 6.068, 18.56], [0.043, 7.688, 20.516], [2.25, 9.024, 20.428], [2.236, 10.548, 18.502], [0.01, 6.266, 22.743], [8.636, 7.595, 25.221], [2.31, 9.188, 25.304], [2.23, 10.499, 22.806], [4.245, 12.139, 18.55], [4.336, 1.529, 20.559], [6.273, 3.029, 20.488], [6.389, 4.685, 18.512], [4.298, 0.162, 22.714], [4.304, 1.479, 25.189], [6.48, 3.238, 25.253], [6.41, 4.613, 22.797], [4.425, 6.35, 18.405], [4.268, 7.627, 20.53], [6.397, 9.031, 20.546], [6.416, 10.622, 18.445], [4.305, 6.466, 22.885], [4.311, 7.59, 25.236], [6.316, 9.15, 25.236], [6.414, 10.581, 22.852], [0.084, 11.938, 27.42], [8.618, 1.536, 29.555], [2.356, 2.935, 29.586], [2.238, 4.671, 27.462], [0.026, 12.2, 31.864], [0.033, 1.485, 34.204], [2.181, 3.188, 34.158], [2.227, 4.586, 31.802], [8.524, 6.068, 27.535], [0.043, 7.688, 29.491], [2.25, 9.024, 29.403], [2.236, 10.548, 27.478], [0.01, 6.266, 31.719], [8.636, 7.595, 34.197], [2.31, 9.188, 34.279], [2.23, 10.499, 31.782], [4.245, 12.139, 27.525], [4.336, 1.529, 29.535], [6.273, 3.029, 29.464], [6.389, 4.685, 27.487], [4.298, 0.162, 31.69], [4.304, 1.479, 34.164], [6.48, 3.238, 34.228], [6.41, 4.613, 31.773], [4.425, 6.35, 27.38], [4.268, 7.627, 29.505], [6.397, 9.031, 29.521], [6.416, 10.622, 27.421], [4.305, 6.466, 31.86], [4.311, 7.59, 34.212], [6.316, 9.15, 34.212], [6.414, 10.581, 31.827]]}, "superlattice_after_relaxing": {"cell_A": [[8.639, 0.0, 0.0], [0.0, 12.218, 0.0], [0.0, 0.0, 35.229]], "symbols": ["Ga", "Sb", "Ga", "Sb", "Ga", "Sb", "Ga", "Sb", "Ga", "Sb", "Ga", "Sb", "Ga", "Sb", "Ga", "Sb", "Ga", "Sb", "Ga", "Sb", "Ga", "Sb", "Ga", "Sb", "Ga", "Sb", "Ga", "Sb", "Ga", "Sb", "Ga", "Sb", "Ga", "Sb", "Ga", "Sb", "Ga", "Sb", "Ga", "Sb", "Ga", "Sb", "Ga", "Sb", "Ga", "Sb", "Ga", "Sb", "Ga", "Sb", "Ga", "Sb", "Ga", "Sb", "Ga", "Sb", "Ga", "Sb", "Ga", "Sb", "Ga", "Sb", "Ga", "Sb", "Cd", "Te", "Mg", "Te", "Cd", "Te", "Mg", "Te", "Mg", "Se", "Mg", "S", "Cd", "Te", "Cd", "Te", "Cd", "S", "Mg", "Se", "Cd", "Te", "Cd", "Te", "Mg", "S", "Cd", "Se", "Cd", "S", "Cd", "Te", "Cd", "Te", "Mg", "Te", "Cd", "Te", "Mg", "Te", "Mg", "Se", "Mg", "S", "Cd", "Te", "Cd", "Te", "Cd", "S", "Mg", "Se", "Cd", "Te", "Cd", "Te", "Mg", "S", "Cd", "Se", "Cd", "S", "Cd", "Te"], "positions_A": [[0.003, 0.055, 1.206], [0.003, 1.728, 3.257], [2.17, 3.265, 3.29], [2.176, 4.722, 1.105], [-0.001, 0.197, 5.426], [-0.0, 1.705, 7.599], [2.161, 3.228, 7.621], [2.156, 4.755, 5.465], [0.0, 0.164, 9.749], [0.002, 1.707, 11.893], [2.161, 3.236, 11.926], [2.163, 4.763, 9.769], [-0.004, 0.185, 14.041], [-0.001, 1.621, 16.234], [2.159, 3.114, 16.118], [2.153, 4.775, 14.077], [0.018, 6.19, 1.215], [0.001, 7.828, 3.291], [2.166, 9.343, 3.339], [2.179, 10.799, 1.157], [-0.0, 6.286, 5.444], [-0.001, 7.815, 7.607], [2.161, 9.341, 7.641], [2.155, 10.878, 5.485], [0.0, 6.284, 9.763], [-0.0, 7.802, 11.928], [2.16, 9.331, 11.992], [2.162, 10.856, 9.814], [0.001, 6.321, 14.115], [-0.011, 7.752, 16.323], [2.175, 9.249, 16.296], [2.153, 10.861, 14.166], [4.317, 0.088, 1.236], [4.316, 1.728, 3.296], [6.47, 3.254, 3.291], [6.462, 4.767, 1.134], [4.321, 0.177, 5.447], [4.32, 1.703, 7.607], [6.478, 3.232, 7.636], [6.483, 4.753, 5.468], [4.318, 0.172, 9.762], [4.317, 1.704, 11.917], [6.479, 3.231, 11.968], [6.476, 4.761, 9.798], [4.322, 0.158, 14.055], [4.314, 1.626, 16.234], [6.472, 3.144, 16.239], [6.485, 4.768, 14.14], [4.3, 6.273, 1.058], [4.317, 7.82, 3.235], [6.472, 9.34, 3.346], [6.461, 10.808, 1.179], [4.319, 6.274, 5.401], [4.32, 7.811, 7.576], [6.478, 9.34, 7.631], [6.484, 10.876, 5.483], [4.319, 6.295, 9.753], [4.318, 7.8, 11.935], [6.478, 9.323, 11.945], [6.476, 10.86, 9.79], [4.318, 6.299, 14.12], [4.334, 7.736, 16.327], [6.468, 9.249, 16.179], [6.485, 10.867, 14.091], [0.098, 11.957, 18.283], [8.625, 1.352, 20.585], [2.352, 2.738, 20.559], [2.188, 4.476, 18.409], [0.03, 11.998, 22.878], [0.019, 1.306, 25.198], [2.155, 3.003, 25.092], [2.234, 4.422, 22.748], [8.502, 5.97, 18.477], [0.051, 7.522, 20.477], [2.249, 8.876, 20.315], [2.206, 10.437, 18.378], [0.015, 6.101, 22.708], [8.641, 7.414, 25.187], [2.306, 9.02, 25.225], [2.235, 10.315, 22.719], [4.237, 12.083, 18.371], [4.332, 1.347, 20.521], [6.283, 2.81, 20.447], [6.43, 4.434, 18.421], [4.301, -0.02, 22.674], [4.29, 1.313, 25.135], [6.472, 3.064, 25.157], [6.41, 4.451, 22.709], [4.437, 6.079, 18.587], [4.272, 7.488, 20.573], [6.415, 8.897, 20.409], [6.45, 10.535, 18.316], [4.308, 6.304, 22.905], [4.316, 7.43, 25.227], [6.331, 8.982, 25.173], [6.414, 10.391, 22.769], [0.09, 11.787, 27.416], [8.612, 1.364, 29.565], [2.354, 2.759, 29.518], [2.23, 4.472, 27.383], [0.023, 11.959, 31.853], [0.009, 1.385, 34.133], [2.16, 3.084, 34.121], [2.238, 4.414, 31.733], [8.527, 5.88, 27.496], [0.056, 7.512, 29.438], [2.26, 8.848, 29.298], [2.237, 10.386, 27.396], [0.016, 6.076, 31.669], [8.642, 7.503, 34.122], [2.33, 9.107, 34.212], [2.251, 10.319, 31.656], [4.25, 11.972, 27.476], [4.335, 1.359, 29.491], [6.267, 2.85, 29.356], [6.39, 4.506, 27.395], [4.317, -0.021, 31.657], [4.308, 1.388, 34.115], [6.475, 3.178, 34.127], [6.404, 4.458, 31.626], [4.412, 6.152, 27.342], [4.269, 7.453, 29.438], [6.405, 8.858, 29.452], [6.425, 10.459, 27.359], [4.307, 6.298, 31.809], [4.305, 7.442, 34.191], [6.298, 9.06, 34.292], [6.402, 10.361, 31.794]]}, "run_times": ["r²SCAN+rVV10 relaxation of a strained layer in VASP, 2 runs (4 to 32 atoms): 118 to 4,765 s each on 16 vCPUs (AMD EPYC, Intel Xeon).", "r²SCAN and HSE06 levels of a strained layer in VASP, 2 runs (4 to 32 atoms): 167 to 2,753 s each on 16 vCPUs (AMD EPYC, Intel Xeon).", "r²SCAN levels of a strained layer, without and with spin–orbit coupling, in VASP, 2 runs (4 to 32 atoms): 142 to 845 s each on 16 vCPUs (AMD EPYC, Intel Xeon).", "r²SCAN relaxation of the superlattice in VASP (128 atoms): 5,074 s on 60 vCPUs (AMD EPYC)."]}